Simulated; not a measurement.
{"formula": "Cs3ScF6", "space_group": "P4/mnc", "property": "refractive index and optical absorption", "method": {"name": "r²SCAN by independent particles, moved to HSE06's gap, without excitons, local fields, phonons or spin–orbit coupling", "program": "dft", "known_error": "In our tests on 54 crystals with direct gaps over 1.2 eV, it missed the refractive index measured below the gap by 3% on average, while Abbe numbers were about a quarter too high, and absorption near the edge was often only half the measured."}, "notes": ["The onsets rest on HSE06's gap, which is too narrow in such halides, and leave out excitons, which lower a real edge and so take back part of that error. In our tests on five, that gap lay from 1.5 eV under the measured edge of absorption to 0.3 above it.", "The remaining notes are on the crystal's structure and ground state.", "The gap of a halide in r²SCAN is typically 25 to 35% too narrow, by our tests."], "values": {"refractive_index_at_long_wavelengths": 1.5, "electronic_permittivity": 2.25, "refractive_index_at_589_nm": 1.51, "birefringence_at_long_wavelengths": 0.002, "birefringence_at_589_nm": 0.002, "abbe_number": 79, "onset_of_direct_absorption_at_1_per_μm_eV": 8.69, "onset_above_band_gap_eV": 0.28, "onset_of_direct_absorption_at_10_per_μm_eV": 9.17, "direct_absorption_at_589_nm_per_μm": 0, "efficiency_of_an_ideal_solar_cell_0.5_μm_thick_by_direct_absorption_percent": 0.0}, "structure": {"cell": {"a": 6.682, "c": 9.826}, "sites": [["Cs", "2a", 0, 0, 0], ["Cs", "4d", 0, 0.5, 0.25], ["Sc", "2b", 0, 0, 0.5], ["F", "4e", 0, 0, 0.2931], ["F", "8h", 0.2295, 0.3648, 0]], "relaxed_in": "r²SCAN", "starting_structure": "a calculated one from the Materials Project"}, "ground_state": {"method": "r²SCAN", "program": "dft", "energy_above_hull_meV_per_atom": 0, "magnetic_order": "none"}, "notes_on_the_results": {"notes": ["Every transition is moved up by 1.20 eV, which makes the least direct gap 8.53 eV, as in HSE06. The band gap in HSE06 is 8.41 eV, and without phonons nothing is absorbed between the two.", "The transition across r²SCAN's least direct gap, at Γ, is forbidden or nearly so: its Kane energy 2|p|²/m is under 0.01 eV. The first transition at that point whose mean Kane energy is 1 eV or more lies 0.14 eV higher.", "The polarisations' onsets lie close together: their spread, from where one reaches 1 per μm to where all do, is 0.05 eV.", "Up to 16 eV, the mean ε₂, smoothed by 0.1 eV, has peaks of 3.0 at 9.6 eV, 2.5 at 11.1 eV and 4.4 at 14.8 eV."]}, "run_times": {"this_property": ["HSE06 single point with band energies (20 atoms, 18 k-points, bands at 5 k-points): 13 s on 16 vCPUs (AMD EPYC).", "r²SCAN single point with independent-particle optics (20 atoms, 36 k-points, 18-point k-mesh for the optics, 186 bands, k·p interpolation between the k-points): 2.3 min on 4 vCPUs (Intel Xeon).", "r²SCAN single point with independent-particle optics (20 atoms, 36 k-points, 1 k-point for the optics, 69 empty bands): 34 s on 4 vCPUs (Intel Xeon).", "Together these used 15 vCPU-minutes."]}}